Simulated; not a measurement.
{"formula": "Cu(AsF6)2", "space_group": "P-1", "property": "relaxed structure and formation energy", "method": {"name": "r²SCAN+rVV10", "program": "dft", "known_error": "On layered crystals in our tests, it missed measured formation enthalpies by 0.08 eV per atom and volumes by 1.9% on average; but in 131 F-rich crystals, r²SCAN+rVV10, mostly without a U, made every volume smaller than the measured one, by 6% on average. Its competing phases and elements may have used any of our builds. Put on one zero, their energies agreed within 0.13 meV per atom in nine of ten, but about one magnetic run in fifty ended in another state."}, "notes": ["A learned potential took the relaxation's first steps, and DFT finished it. No distortion of lower symmetry was looked for, except any that an order of spins or orbitals brings, so the crystal may be unstable against one.", "The hull is built from a list of measured and predicted phases of these elements, in the same method. Most of those were relaxed by a learned potential and then loosely by DFT, which in a few left the potential's cell as it was.", "In our tests the cohesive energies of 22 transition metals missed by 0.4 eV per atom on average, and a compound carries its elements' errors in proportion.", "A label such as F1 counts that element's sites, in the structure's order.", "The formation energy is relative to fcc Cu, grey As and F₂ molecules.", "Our list of phases has no other structure of this formula, so none was compared.", "Its gap is called direct or indirect in the zone of the magnetic cell, which is twice as large as the crystal's primitive cell and folds its bands.", "Without a U, the gap in r²SCAN+rVV10 of a compound with moments on an open d shell can be several times too narrow.", "r²SCAN+rVV10 can choose the wrong magnetic order, or give one to a crystal that really has none."], "structure": {"cell": {"a": 4.837, "b": 5.073, "c": 8.265, "alpha": 75.58, "beta": 88.39, "gamma": 64.06}, "sites": [["Cu", "1a", 0, 0, 0], ["As", "2i", 0.2326, 0.5075, 0.7368], ["F", "2i", 0.1552, 0.2781, 0.2749], ["F", "2i", 0.1993, 0.2597, 0.936], ["F", "2i", 0.2078, 0.2653, 0.6361], ["F", "2i", 0.2708, 0.7271, 0.8732], ["F", "2i", 0.2893, 0.7388, 0.5685], ["F", "2i", 0.3711, 0.7151, 0.2111]], "relaxed_in": "r²SCAN+rVV10", "before_relaxation": {"source": "a guess, made by putting other elements into another crystal's structure, and relaxing or resizing it with learned potentials", "space_group": "P-1", "cell": {"a": 5.02, "b": 5.194, "c": 8.635, "alpha": 75.52, "beta": 88.27, "gamma": 63.58}, "sites": [["Cu", "1a", 0, 0, 0], ["As", "2i", 0.2377, 0.4987, 0.7482], ["F", "2i", 0.1397, 0.2929, 0.27], ["F", "2i", 0.1977, 0.2502, 0.9347], ["F", "2i", 0.2293, 0.2634, 0.6458], ["F", "2i", 0.2569, 0.7155, 0.8839], ["F", "2i", 0.2986, 0.7291, 0.5918], ["F", "2i", 0.3782, 0.7175, 0.1944]]}}, "values": {"formation_energy_eV_per_atom": -2.209, "energy_above_hull_meV_per_atom": 0, "cohesive_energy_eV_per_atom": 3.6, "band_gap_eV": 1.36, "gap_is_direct": true, "least_direct_gap_eV": 1.36, "density_g_per_cm3": 4.17, "volume_Å3_per_atom": 11.72, "magnetic_order": "antiferromagnetic", "kind_of_order_is_decided_in_this_method": true, "net_moment_μB_per_formula_unit": 0.0, "dimensions_of_bonding": 2, "is_polar": false, "nearest_neighbours_Å": {"As–F": 1.68, "Cu–F": 1.92}, "neighbours": {"Cu": "6 F (2 at 1.92, 2 at 1.95 and 2 at 2.24 Å) [CuF₆ octahedron, uneven bonds, angles 85 to 95°]", "As": "6 F at 1.68 to 1.86 Å [AsF₆ octahedron, uneven bonds, angles 84 to 97°]", "F1, F3 and F5": "1 As at 1.68 to 1.70 Å", "F2 and F4": "1 As at 1.83 to 1.86 Å and 1 Cu at 1.92 to 1.95 Å (As–F–Cu 136 to 137°)", "F6": "1 As at 1.75 Å and 1 Cu at 2.24 Å (As–F–Cu 145°)"}, "lowest_mixture_of_other_formulas": [{"formula": "Cu(AsF6)F", "space_group": "Imma", "share_of_atoms": 0.6, "formation_energy_eV_per_atom": -2.155, "structure_is_from": "the Materials Project"}, {"formula": "AsF5", "space_group": "P6_3/mmc", "share_of_atoms": 0.4, "formation_energy_eV_per_atom": -2.247, "structure_is_from": "the Materials Project"}], "energy_above_that_mixture_meV_per_atom": -18}, "notes_on_the_results": {"notes": ["The lowest orders that were compared lie within 1 meV per magnetic atom of each other, so in this method the crystal would order only below about 10 K, if at all, unless other pairs of spins couple more strongly.", "Through its 6 F, Cu shares corners with 6 As. Through its 6 F, As shares corners with 3 Cu.", "The strongest bonds, judged by their lengths, form layers, and the shortest contact between those is F–F at 2.86 Å."]}, "run_times": {"relaxation_and_ground_state": ["The learned potential PET-MAD, first guess at the structure, which DFT may not use (15 atoms): 17 s on 4 vCPUs (AMD EPYC).", "r²SCAN+rVV10 single point, 14 runs (spin-polarised): from 8 s (15 atoms, 60 k-points, light settings) to 16 s (30 atoms, 40 k-points, light settings) on 16 vCPUs (AMD EPYC), summing to 2.6 min.", "r²SCAN+rVV10 single point (15 atoms, 60 k-points, light settings): 9 s on 4 vCPUs (AMD EPYC).", "r²SCAN+rVV10 relaxation, 3 runs (spin-polarised): from 22 s (15 atoms, 60 k-points, 9 steps) to 28 s (30 atoms, 112 k-points, 2 steps) on 16 vCPUs (AMD EPYC), summing to 74 s.", "r²SCAN+rVV10 single point with band energies, 2 runs (30 atoms, 112 k-points, spin-polarised): 30 s (bands at 22 k-points) and 53 s (bands at 110 k-points) on 16 vCPUs (AMD EPYC).", "Together these used 85 vCPU-minutes."]}}